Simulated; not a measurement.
{"formula": "LaPtSb", "space_group": "P6_3mc", "property": "band gap", "method": {"name": "HSE06, without phonons or spin–orbit coupling, but for the values that name the coupling", "program": "dft", "known_error": "In our tests HSE06 closed several narrow gaps, of up to 0.3 eV, and an optical one of 0.75 eV. A zero can also be false where the real crystal has a lower symmetry."}, "values": {"band_gap_eV": 0.0, "band_gap_with_spin_orbit_eV": 0.0}, "structure": {"cell": {"a": 4.566, "c": 8.343}, "sites": [["La", "2a", 0, 0, 0], ["Pt", "2b", "1/3", "2/3", 0.2237], ["Sb", "2b", "1/3", "2/3", 0.7582]], "relaxed_in": "r²SCAN+rVV10", "starting_structure": "a calculated one from the Alexandria database"}, "ground_state": {"method": "r²SCAN+rVV10", "program": "dft", "energy_above_hull_meV_per_atom": 0, "band_gap_eV": 0.0, "band_gap_with_spin_orbit_eV": 0.0, "magnetic_order": "none"}, "notes_on_the_results": {"notes": ["When HSE06 is made self-consistent with spin–orbit coupling, any gap is still under 0.05 eV."]}, "run_times": {"this_property": ["HSE06 single point with band energies (6 atoms, 144 k-points, bands at 4 k-points): 20 s on 16 vCPUs (AMD EPYC).", "HSE06+SOC single point (6 atoms, 144 k-points): 2.2 min on 16 vCPUs (AMD EPYC).", "Together these used 41 vCPU-minutes."]}}